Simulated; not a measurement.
{"formula": "NaGa2VO6", "space_group": "C2/c", "property": "refractive index and optical absorption", "method": {"name": "r²SCAN by independent particles, moved to HSE06's gap, without excitons, local fields, phonons or spin–orbit coupling", "program": "dft", "known_error": "In our tests on 54 crystals with direct gaps over 1.2 eV, it missed the refractive index measured below the gap by 3% on average, while Abbe numbers were about a quarter too high, and absorption near the edge was often only half the measured."}, "notes": ["The onsets share the error of HSE06's gap. In our tests on 35 oxides of early transition metals to which it gave over 4 eV, HSE06's gap was always wider than the measured one, mostly an edge of absorption, by 1.0 eV on average.", "Coordinates of k are in the reciprocal axes of the conventional cell.", "The remaining notes are on the crystal's structure and ground state.", "In a chromate or an alkali metal's vanadate, the gap in r²SCAN can be too wide, as four were by 15 to 23% in our tests."], "structure": {"cell": {"a": 9.082, "b": 10.947, "c": 5.848, "beta": 114.77}, "sites": [["Na", "4e", 0, 0.104, 0.25], ["Ga", "8f", 0.1315, 0.4241, 0.1662], ["V", "4e", 0, 0.8143, 0.25], ["O", "8f", 0.096, 0.2653, 0.0231], ["O", "8f", 0.1186, 0.4394, 0.4729], ["O", "8f", 0.1326, 0.0898, 0.699]], "relaxed_in": "r²SCAN", "starting_structure": "a calculated one from the Alexandria database"}, "values": {"refractive_index_at_long_wavelengths": 1.85, "electronic_permittivity": 3.42, "refractive_index_at_589_nm": 1.89, "refractive_index_at_589_nm_by_polarisation": {"along b": 1.88, "at 56° from c": 1.88, "at 31° from a": 1.91}, "birefringence_at_long_wavelengths": 0.024, "birefringence_at_589_nm": 0.027, "abbe_number": 27, "onset_of_direct_absorption_at_1_per_μm_eV": 4.57, "onset_above_band_gap_eV": 0.2, "onset_of_direct_absorption_at_10_per_μm_eV": 4.89, "direct_absorption_at_589_nm_per_μm": 0, "efficiency_of_an_ideal_solar_cell_0.5_μm_thick_by_direct_absorption_percent": 0.0}, "ground_state": {"method": "r²SCAN", "program": "dft", "energy_above_hull_meV_per_atom": 58, "magnetic_order": "none"}, "notes_on_the_results": {"notes": ["Every transition is moved up by 1.23 eV, which makes the least direct gap 4.40 eV, as in HSE06. The band gap in HSE06 is 4.37 eV, and without phonons nothing is absorbed between the two.", "The transition across r²SCAN's least direct gap, at the zone-boundary point k = (0, 1, 0), is weak: its Kane energy 2|p|²/m is 0.09 eV, as a mean over polarisations. The first transition at that point whose mean Kane energy is 1 eV or more lies 0.74 eV higher.", "Some polarisation reaches 1 per μm at 4.41 eV, and at 4.62 eV all of them do, a spread of 0.21 eV. The first polarisation lies nearly perpendicular to the ab plane and the last along b, 90° apart. In between, the strongest absorption falls back to 1.9 per μm, at 4.60 eV.", "Up to 11 eV, the mean ε₂, smoothed by 0.1 eV, has peaks of 3.0 at 5.7 eV, 4.1 at 7.3 eV and 3.6 at 8.7 eV."]}, "run_times": {"this_property": ["HSE06 single point with band energies (20 atoms, 24 k-points, bands at 4 k-points): 31 s on 16 vCPUs (Intel Xeon).", "r²SCAN single point with independent-particle optics (20 atoms, 60 k-points, 30-point k-mesh for the optics, 152 bands, k·p interpolation between the k-points): 3.0 min on 4 vCPUs (Intel Xeon).", "r²SCAN single point with independent-particle optics (20 atoms, 60 k-points, 1 k-point for the optics, 42 empty bands): 61 s on 4 vCPUs (Intel Xeon).", "Together these used 24 vCPU-minutes."]}}